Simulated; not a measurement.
{"formula": "Cs2Mn3I8", "space_group": "C2/m", "property": "magnetic ground state among collinear orders", "method": {"name": "r²SCAN+U+rVV10 (U = 1.7 eV on Mn)", "program": "dft", "known_error": "On oxides and halides with a U in our tests, it told rightly whether a magnet has a net moment or is an antiferromagnet in 158 of 184, missed measured ordered moments by 0.3 μB on average, and gave an order to 10 of 11 that really have none. Its competing phases and elements may have used any of our builds. Put on one zero, their energies agreed within 0.13 meV per atom in nine of ten, but about one magnetic run in fifty ended in another state."}, "notes": ["The moments are spins alone, and a site's is that within a sphere whose radius is about 0.4 of its atom's shortest bond.", "A label such as Mn1 counts that element's sites, in the structure's order.", "The values with spin–orbit coupling rest on a further run, with no atom moved and the spins started along c. All the others leave it out.", "In our tests on five chlorides and bromides, the gap in r²SCAN with a U was up to 1.5 eV too narrow.", "With spin–orbit coupling a gap in r²SCAN+U+rVV10 is usually too narrow, so it needn't be nearer the real one than the gap without."], "caution": "Some of these results are doubtful; see the notes after them.", "structure": {"cell": {"a": 18.382, "b": 8.534, "c": 7.446, "beta": 106.23}, "sites": [["Cs", "4i", 0.2557, 0, 0.8296], ["Mn", "2a", 0, 0, 0], ["Mn", "4h", 0, 0.2598, 0.5], ["I", "4i", 0.093, 0, 0.3928], ["I", "4i", 0.3998, 0, 0.5625], ["I", "8j", 0.0889, 0.2415, 0.8884]], "relaxed_in": "r²SCAN+U+rVV10 (U = 1.7 eV on Mn)", "starting_structure": "a guess, made by putting other elements into a known structure and scaling its cell"}, "values": {"magnetic_order": "antiferromagnetic", "kind_of_order_is_decided_in_this_method": true, "net_moment_μB_per_formula_unit": 0.0, "site_moments_μB": {"Mn1": [4.62, -4.62], "Mn2": [4.62, -4.62], "I1": [0.05, -0.05], "I3": [0.03, -0.03]}, "with_spin_orbit": {"sizes_of_spin_moments_μB": {"Mn": 4.62}}, "without_it_on_the_same_k_points": {"sizes_of_spin_moments_μB": {"Mn": 4.62}}, "list_of_orders": [{"order": "the ground state's order (spins opposed in all of the Mn2–Mn2 pairs at 4.11 Å, none of the Mn1–Mn2 pairs at 4.33 Å, none of the Mn2–Mn2 pairs at 4.43 Å and half of the Mn1–Mn2 pairs at 9.13 Å)", "energy_meV_per_magnetic_atom": -0.8}, {"order": "spins opposed in none of the Mn2–Mn2 pairs at 4.11 Å, none of the Mn1–Mn2 pairs at 4.33 Å, none of the Mn2–Mn2 pairs at 4.43 Å and all of the Mn1–Mn2 pairs at 9.13 Å", "energy_meV_per_magnetic_atom": -0.1}, {"order": "parallel spins", "energy_meV_per_magnetic_atom": 0}]}, "ground_state": {"method": "r²SCAN+U+rVV10", "program": "dft", "energy_above_hull_meV_per_atom": 70}, "notes_on_the_results": {"notes": ["By their coarse meshes of k-points, the list's energies can be several meV off.", "Spins are opposed in all of the Mn2–Mn2 pairs at 4.10 Å and in none of the Mn1–Mn2 pairs at 4.33 Å. The spins form (110) layers 2.0 to 3.7 Å apart, three up and three down.", "This is the lowest state found from 12 collinear starts. The list's distances and energies, per Mn, are from rougher runs with fewer k-points, on the structure relaxed from parallel spins. With the two compared states relaxed and with the full k-points, this state lies 0.8 meV per Mn below parallel spins. The list leaves out further states, from +0.2 up.", "The ground state's band edges weren't searched for again with spin–orbit coupling, so its gap with that may be too wide."]}}